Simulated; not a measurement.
{"property": "core-level binding energies and their shifts (XPS)", "surface": "bare Ir(111)", "species": "GeH4 (germane), after a reaction on the surface. It is split into GeH (bonded to the surface's Ir) and 3 × H (bonded to the surface's Ir). Within the adsorbate 3 Ge–H bonds opened.", "series": ["Core levels of the products of the adsorption of the hydrides of Ge, As, Se and Br on bare Ir(111), changing the element", "Core levels of the products of the adsorption of the compounds MH4 on bare Ir(111), changing the central atom M", "Core levels of the products of the adsorption of GeH4 on the close-packed faces of bare metals, changing the metal"], "slab": "The slab was cut from the bulk crystal, with 4 atomic layers. The lowest 2 are held at the bulk's places. Here its cell has 64 Ir, Ge and 4 H in all, on 1.02 nm², which makes 0.98 of the added species per nm².", "definition": "A binding energy is the energy that takes one electron out of that atom's core shell, with the other electrons relaxed and the nuclei held, as in the main line of an X-ray photoelectron spectrum (XPS). It counts from the Fermi level. For a shift from a gas, the clean face's work function is added. A shift is this line less the other, so that a positive one is a higher binding energy. Its initial-state part is the change in the depth of the shell's Kohn–Sham level without a hole, and its final-state part is the rest, which is negative where the hole is better screened. Satellites, multiplets and vibrations are left out.", "method": "Plane-wave PAW DFT in VASP 6.6.1, in r²SCAN, RPBE and PBEsol, all on that one structure, with a cutoff of 450 eV, real-space projectors, Gaussian smearing of 0.15 eV, a shifted 3×3 mesh, and the Coulomb kernel cut off across the vacuum. The PAW files are Ir, Ge_d and H. Each energy is the difference of two self-consistent total energies, with and without the hole (ΔSCF). The hole is spherical and has no spin, and the rest of the core is frozen. The runs have no spin. The electron goes to the Fermi level. Our own classical correction, for a charge and its mirror image with the calculated dipole, takes out the repulsion of the hole's periodic images. Ge's 3d shell is in the valence, so a hole in its 3p shell stands in for one in 3d. Charges are Bader's, from critic2, and count the hole's own. They're only a rough guide to a shift, since a hole makes its atom's basin swell, and the border between two atoms of one element moves easily. So a species' gain of Bader electrons overstates what the hole draws from the slab, most of all where its atom is bonded to the surface. A bond here is a distance within about 0.4 Å of the sum of two covalent radii.", "scale": "The calculation gives only differences, so each functional is made to match one measured line of each element, which no shift depends on: Ge 3d5/2 at 36.85 eV in GeH4 gas (our estimate from the unresolved doublet's 36.9 eV in Perry and Jolly, 1973, on a later calibration); Ir 4f7/2 at 60.8 eV from the Fermi level in iridium (as given by the X-Ray Data Booklet).", "known_errors": "Our lab check was on faces of metals, clean and with atoms or small molecules. r²SCAN missed 19 measured shifts of the substrate's own top atoms by 0.07 eV on average, or 20% of their mean size (RPBE by 0.06 eV and PBEsol by 0.06 eV), and by 0.1 at most, and had the right sign in 15 of the 15 of 0.2 eV or more. It missed 34 binding energies by 0.20 eV on average, or 0.05% (RPBE by 0.26 eV and PBEsol by 0.27 eV), and by 0.7 at most. In a change of those from one species or surface to another it missed by 0.29 eV, or 23% of the changes' mean size. That met our own marks. It had no case like this one, with such a species on this sort of substrate, so these values' errors may be larger. On the molecules by which we chose the PAW files, r²SCAN's shifts differed on average from those of all-electron PySCF, whose whole core relaxes, by 0.04 eV for Ge (1%; 5 molecules; 0.10 eV in the final-state part alone). No all-electron calculation has tested the frozen core of Ir. In tests on Al, Cu or Ru, a line moved by 0.02 eV on average and 0.07 at most with the holes twice as far apart, at the same coverage (6 holes, in PBEsol); by 0.01 eV on average and 0.02 at most with a finer k-mesh (6 holes, in PBEsol); by 0.04 eV on average and 0.14 at most with a cutoff of 600 eV and exact projectors (6 holes, in r²SCAN). At the top of a tall species the holes' distance moved one by 0.11 eV. No thicker slab of a metal was tested. No shift of a surface species from a free molecule was checked against measurements, and such a one also has the error of the face's vacuum level. The lines are for this coverage, and include the field of the species in the other cells. In three PBEsol tests outside metals, a quarter of the coverage moved a line by 0.14 to 0.37 eV, or 14 to 27% of the species' change to the vacuum level. A line also depends on its structure: bonds 0.02 Å shorter moved one molecule's Hf 4f by 0.22 eV.", "substrate": {"about": "Its own lines are of a hole in a supercell of 64 atoms of the bulk crystal, at the slab's calculated lattice. The scales' crystals have lattices of their own, so even a pure metal's line can differ a little from the one that sets its scale.", "binding_energy_eV": {"Ir 4f7/2": {"r²SCAN": 60.81, "RPBE": 60.81, "PBEsol": 60.81}}, "clean_face's_work_function_eV": {"r²SCAN": 5.56, "RPBE": 5.35, "PBEsol": 5.64}, "work_function_with_the_species_in_r²SCAN_eV": 4.92}, "lines": [{"line": "Ge 3d5/2", "atom": "Ge1", "which_is": "Ge in GeH, bonded to H, and to 3 Ir of the surface", "atoms_like_it_with_itself": 1, "bond_lengths_ang": {"H": [1.52], "surface Ir": [2.38, 2.38, 2.43]}, "height_over_the_clean_face's_outermost_heavy_atom_ang": 1.9, "binding_energy_eV": {"r²SCAN": 29.31, "RPBE": 29.43, "PBEsol": 29.42}, "shifts": [{"from": "free GeH4's Ge bonded to 4 H", "eV": {"r²SCAN": -1.98, "RPBE": -2.07, "PBEsol": -1.78}, "initial-state_part_in_r²SCAN_eV": 1.73, "final-state_part_in_r²SCAN_eV": -3.71}], "in_r²SCAN": {"bader_charge_without_and_with_the_hole_e": [0.83, 0.53], "species'_gain_of_bader_electrons_with_the_hole": 1.22, "correction_for_the_hole's_images_already_included_eV": 0.0}}, {"line": "Ir 4f7/2", "atom": "Ir2", "which_is": "surface Ir bonded to H and 9 Ir, and to Ge of the species", "atoms_like_it_with_itself": 3, "bond_lengths_ang": {"H": [1.79], "Ir": "2.71 to 2.83", "species Ge": [2.38]}, "height_over_the_clean_face's_outermost_heavy_atom_ang": 0.1, "binding_energy_eV": {"r²SCAN": 60.49, "RPBE": 60.49, "PBEsol": 60.48}, "shifts": [{"from": "the substrate's own line", "eV": {"r²SCAN": -0.32, "RPBE": -0.32, "PBEsol": -0.33}, "initial-state_part_in_r²SCAN_eV": -0.45, "final-state_part_in_r²SCAN_eV": 0.13}], "in_r²SCAN": {"bader_charge_without_and_with_the_hole_e": [-0.18, -0.31], "range_of_the_like_atoms'_initial-state_shifts_from_this_one_eV": [0.0, 0.14], "correction_for_the_hole's_images_already_included_eV": 0.0}}, {"line": "Ir 4f7/2", "atom": "Ir3", "which_is": "surface Ir bonded to H and 9 Ir", "atoms_like_it_with_itself": 4, "bond_lengths_ang": {"H": [1.95], "Ir": "2.64 to 2.78"}, "height_over_the_clean_face's_outermost_heavy_atom_ang": 0.0, "binding_energy_eV": {"r²SCAN": 60.35, "RPBE": 60.36, "PBEsol": 60.37}, "shifts": [{"from": "the substrate's own line", "eV": {"r²SCAN": -0.46, "RPBE": -0.44, "PBEsol": -0.43}, "initial-state_part_in_r²SCAN_eV": -0.45, "final-state_part_in_r²SCAN_eV": -0.01}], "in_r²SCAN": {"bader_charge_without_and_with_the_hole_e": [-0.03, -0.18], "correction_for_the_hole's_images_already_included_eV": 0.0}}], "agreement_of_the_functionals": {"shifts_whose_sign_they_agree_on": 3, "shifts_whose_sign_they_disagree_on": 0, "their_mean_span": "0.11 eV, or 11% of the shifts' mean size"}, "clean_face's_top_atoms'_binding_energies_in_r²SCAN_eV": ["Ir bonded to 9 Ir, 0.0 Å deep: 60.34", "Ir bonded to 12 Ir, 2.2 Å deep: 60.96"], "structure": {"about": "In Å, with z along the outward normal. The atoms with lines are numbered, and the rest of the species and the slab's nearest atoms follow.", "cell_ang": [[10.844, 0.0, 0.0], [-5.422, 9.391, 0.0], [0.0, 0.0, 20.0]], "atoms": ["Ge1 0.00 0.00 0.00", "Ir2 0.08 1.57 -1.79", "Ir3 -4.03 -0.81 -1.87", "H 0.08 -0.05 1.52", "H 0.08 3.06 -0.80", "H -2.61 -1.60 -0.80", "H 2.03 -1.17 -0.21", "Ir -1.32 -0.85 -1.79", "Ir 1.52 -0.87 -1.69", "Ir -6.67 -0.83 -1.89", "Ir -5.35 -0.05 -4.06", "Ir -5.35 1.53 -1.89", "Ir -3.98 -2.39 -4.06", "Ir -5.35 -3.17 -1.89", "Ir -2.62 -0.05 -4.05", "Ir 1.47 3.89 -1.87", "Ir -1.31 3.90 -1.87", "Ir -2.68 1.55 -1.89", "Ir -1.27 2.29 -4.05", "Ir 1.43 2.29 -4.05", "Ir 0.07 -0.04 -4.03", "Ir 2.83 1.54 -1.89", "Ir -2.64 -3.22 -1.87"]}, "run_times": ["the ground state of a slab in VASP, in PBEsol and then RPBE and then r²SCAN (69 atoms): 2,292 s on 16 vCPUs (AMD EPYC).", "a core hole of a slab in VASP, in PBEsol and then RPBE and then r²SCAN, 3 runs (69 atoms): 1,317 to 2,807 s each on 16 vCPUs (AMD EPYC, Intel Xeon)."]}